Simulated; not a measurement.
{"formula": "Sr2Rh3", "space_group": "Cmce", "property": "Bader charges", "method": {"name": "r²SCAN, with Bader's analysis of the density", "program": "our DFT code", "known_error": "In our tests on over 100 crystals, our DFT code's and VASP's mean charges of an element differed by 0.01 e in the median, and by about 0.3 e at most, in perchlorates, where our DFT code's match a calculation with all the electrons."}, "notes": ["Sites are numbered by element in the order of the structure's list, and are given only where an element's atoms differ by 0.05 e or more.", "A Bader charge is not an oxidation state: in a salt it's usually smaller, and in an alloy it also counts how the atoms share the space.", "Our own script averages the atoms' charges, and gives any maximum of the density on a bond between two like atoms of a non-metal or metalloid to those atoms.", "Electrons between the atoms, as in an electride, count as an atom's unless the density has a maximum there."], "values": {"mean_charges_e": {"Sr": 1.3, "Rh": -0.87}, "charges_of_unlike_sites_e": {"Rh1": -0.79, "Rh2": -0.91}, "mean_basin_volumes_Å3": {"Sr": 19.0, "Rh": 24.7}}, "structure": {"cell": {"a": 5.405, "b": 10.492, "c": 7.911}, "sites": [["Sr", "8f", 0, 0.1578, 0.4021], ["Rh", "4a", 0, 0, 0], ["Rh", "8e", 0.25, 0.4156, 0.25]], "relaxed_in": "r²SCAN", "starting_structure": "a calculated one from the Open Quantum Materials Database"}, "ground_state": {"method": "r²SCAN", "program": "our DFT code", "energy_above_hull_meV_per_atom": 8, "magnetic_order": "none"}, "run_times": {"this_property": ["Our DFT code, r²SCAN single point with Bader charges (10 atoms, 400 k-points): 34 s on 4 vCPUs (AMD EPYC)."]}}